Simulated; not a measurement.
{"material": "amorphous Sr₄₅Si₃₉Al₁₆ oxide", "family": "silicate, aluminate and oxynitride glasses", "design": {"Al": 16, "Mg": 0, "Sr": 45, "La": 0, "Y": 0, "Sc": 0, "Ta": 0, "Ti": 0, "nitrogen": 0}, "nominal_atomic_percent": {"Sr": 18.22, "Si": 15.79, "Al": 6.48, "O": 59.51}, "method": "A learned potential (a NEP fitted to r²SCAN) cooled 16 melts of about 400 atoms from 3590 K at 7 K/ps in LAMMPS. Anions were kept from pairing in the melts, and any percentage of N in the name is of the anions. The densities and neighbours are the potential's, at 300 K, over the 16 that stayed amorphous. The mean coordination counts the anions around a cation, which lie within 2.4 Å of Al, 2.1 Å of Si and 3.3 Å of Sr. The neighbours are counted in the same way. The rest are means over small cells, which the potential quenched faster. r²SCAN in the DFT code relaxed the atoms without spin, in a cell whose volume the potential had set, and HSE06 was run on the result. A gap lies between a cell's highest filled and lowest empty levels at Γ, so tail and defect states count. The formation energy is from the elements' crystals and O₂ and N₂ molecules, with no correction. The quench is many orders of magnitude faster than any real melt's, and the glass has no hydrogen or pores, so a deposited film may be denser or lighter. This composition may crystallise or unmix when it is really melted.", "check_against_measurements": {"summary": "This method's density was compared with 56 measurements on bulk silicate, aluminate and oxynitride glasses, of which 23 were new after the potential's last refit. It was 4% low on average and 11% low at worst, in the only glass with Ta, and a change between two glasses was off by 3.7% (root mean square). Only one glass had Ti, and every one with nitrogen also had Mg, Sr, Sc, Y or La. The number density is the same quantity over the known mean mass, so it has the same errors. No deposited film was compared, and nor was any gap, formation energy or coordination number.", "properties": {"density": {"bar": "met", "least_change_taken_as_resolved": "8%"}, "number density": {"bar": "met", "least_change_taken_as_resolved": "8%"}}}, "density_g_per_cm3": {"mean": 3.492, "standard_error": 0.008}, "atoms_per_nm3": {"mean": 66.407, "standard_error": 0.147}, "mean_coordination": {"mean": 5.307, "standard_error": 0.013}, "formation_energy_ev_per_atom": {"mean": -3.171, "standard_error": 0.004}, "r2scan_gap_ev": {"mean": 4.3, "standard_error": 0.05}, "hse06_gap_ev": {"mean": 5.349, "standard_error": 0.051}, "each_glass_density_g_per_cm3": [3.504, 3.499, 3.441, 3.524, 3.568, 3.485, 3.495, 3.493, 3.459, 3.483, 3.54, 3.478, 3.482, 3.478, 3.489, 3.447], "neighbours": {"Al": {"O": {"number": 4.043, "distance_angstrom": 1.769}}, "Si": {"O": {"number": 4.0, "distance_angstrom": 1.639}}, "Sr": {"O": {"number": 6.89, "distance_angstrom": 2.673}}}, "small_cells": {"asked": 6, "relaxed": 6, "with_hse06": 6, "whose_relaxation_ended_early": 0, "with_crystalline_order": 0}, "run_times": ["a learned potential's quench at 7 K/ps in LAMMPS, 4 melts to a run, 4 runs (400 atoms): 3,123 to 3,613 s each on 4 vCPUs (AMD EPYC).", "a learned potential's quench of 6 small cells in LAMMPS (79 atoms): 204 s on 4 vCPUs (AMD EPYC).", "r²SCAN relaxation, 6 runs (79 atoms): 37 to 92 s each on 16 vCPUs (AMD EPYC, Intel Xeon).", "r²SCAN single point, 6 runs (79 atoms): 6 to 15 s each on 16 vCPUs (AMD EPYC, Intel Xeon).", "HSE06 single point, 6 runs (79 atoms): 13 to 32 s each on 16 vCPUs (AMD EPYC)."]}